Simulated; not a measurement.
{"material": "amorphous SiO₂/largely crystalline HfO₂ with an oxide layer of 50% Nb and 50% Tb", "family": "dipole layers between amorphous silica and largely crystalline hafnia", "design": {"dopant": "Nb", "codopant": "Tb", "share": 50}, "added_cations_1e14_per_cm2": {"Nb": 3.63, "Tb": 3.63}, "method": "Learned potentials made this structure. NEP89 quenched the two films, and PET-MAD relaxed them, and then, with every mass set to 25 u, melted the middle of the stack at 5000 K, held it at 3200 K for 4.5 ps, cooled it to 1400 K in 9 ps and then to 100 K, and relaxed it. r²SCAN in our DFT code at 500 eV (PAW, Γ point, dipole correction) then relaxed it for up to 12 steps, towards 0.12 eV/Å. Atoms tagged 0 stayed where the potentials put them, and those tagged 2 moved as one body. The undoped stacks' and crystalline oxides' values were calculated beforehand in our DFT code, with the same PAW files. A threshold shift is the vacuum step of a blank, which is the same stack with a layer of HfO₂, less this stack's. The learned potential is poor for open 4f shells, so it melted Y in place of Tb, and only the DFT relaxation tells the two apart. There Tb is trivalent, with its 4f electrons held in the core, so their levels are left out of the gap.", "check_against_measurements": "This method missed its check: for six elements, differences between mean shifts were 0.32 V off, where 0.25 was allowed and predicting no change gives 0.44. That supports a large change's direction, and not its size. The other quantities are unchecked. No measured shift was compared for Nb. No measured shift was compared for Tb.", "limits": "There is no silicon channel, gate metal or fixed charge, and the layer was put at the interface by hand. The potentials have no explicit long-range electrostatics. PET-MAD's energies favour large dipoles more than r²SCAN's do, so it probably exaggerates differences between layers. The slab's free faces can set its gap. The melt's height is fixed by an assumed volume for each oxide, which the added thickness mostly repeats.", "note": "This is one small glass. Its step scatters from glass to glass by 0.6 to 1.2 V, depending on the layer, so only the mean of many is a prediction. A state's shares are as our DFT code divides it among the atoms, and another division would give other shares.", "caution": "Some of these results are doubtful; see the notes after them.", "zero_of_the_shifts": "The blank only adds HfO₂ to HfO₂, which should shift nothing, yet its vacuum step lies 0.26 ± 0.05 V from that of the stack with no layer, for an unknown cause. So the zero of these shifts is unsure by about that much, and those from the blank were mostly more negative than the measured ones. This layer's mean shift is negative from the blank and positive from the stack with no layer, so the calculation doesn't show which way it moves a threshold.", "threshold_shift_of_all_cells_V": {"mean": -0.138, "standard_error": 0.072, "cells": 128, "mean_from_the_stack_with_no_layer": 0.127}, "r2SCAN": {"vacuum_step_hafnia_less_silica_eV": -3.393, "slab_gap_eV": 2.466, "highest_filled_state_shares": {"O": 0.95, "Si": 0.03, "Hf": 0.0, "Nb": 0.0, "Tb": 0.02}, "lowest_empty_state_shares": {"O": 0.32, "Si": 0.0, "Hf": 0.04, "Nb": 0.63, "Tb": 0.0}, "threshold_shift_V": 2.103, "largest_force_left_eV_per_angstrom": 0.08, "dopants": {"Nb": {"effective_coordination_number": 4.18, "oxygen_bond_angstrom": 1.885, "share_of_its_oxygens_on_Si": 0.25, "share_of_its_oxygens_on_Hf": 0.25}, "Tb": {"effective_coordination_number": 5.01, "oxygen_bond_angstrom": 2.244, "share_of_its_oxygens_on_Si": 0.4, "share_of_its_oxygens_on_Hf": 0.4}}, "Si_O_Si_bridges": 42, "oxygens_on_one_Si": 12, "O_O_bonds": 0}, "structure_from_the_learned_potentials": {"cell_angstrom": [10.5, 10.5, 30.0], "elements": "O Si O Si O O O Si Si Si Si O O O O O O O Si O O O O O O O O Si Si O O O Si Si Si Si O O O O O Si O Si Si O O Si O O O Si Si Si O O Si O O O O O O O O O O Si Si O O Si O O O Hf Hf O O O O Hf Hf O O Hf O O O Hf Hf O Hf O O O O O O Hf Hf Hf O Hf Hf O O O O O O O O O Hf Hf Hf O O O O Hf Hf O O O Hf O O Hf O Hf Hf O Hf O O O O Hf O O O O O O Nb O O O Nb O O O O O Tb Tb Nb O O Tb O O Nb O Tb O", "tags": "000111001000100001110011001000101100001100001110000111111100111110111110122111221122221221111121112222111211111111122221222222111121212122122222111111111111111111111111", "positions_angstrom": [[5.39, 8.342, 6.02], [2.246, 3.444, 6.104], [2.34, 6.485, 8.088], [3.579, 8.805, 11.175], [9.056, 5.194, 10.886], [8.037, 7.341, 13.37], [1.194, 2.421, 5.386], [0.856, 8.887, 6.602], [7.738, 4.41, 10.293], [4.861, 2.137, 6.718], [2.404, 6.354, 6.459], [0.125, 1.775, 7.711], [9.659, 9.538, 10.495], [1.341, 10.381, 6.165], [5.27, 7.155, 8.335], [6.27, 3.005, 6.73], [5.158, 4.375, 8.578], [3.333, 3.861, 10.24], [2.059, 1.12, 11.312], [3.391, 2.91, 15.957], [3.773, 2.955, 5.811], [7.704, 4.504, 8.614], [9.017, 9.98, 13.052], [2.366, 6.736, 14.55], [3.962, 6.274, 6.09], [1.108, 8.76, 8.2], [2.506, 8.094, 10.216], [6.443, 4.4, 7.583], [5.823, 9.786, 6.633], [7.312, 9.922, 6.044], [5.05, 6.407, 14.027], [1.628, 7.661, 5.864], [2.135, 2.594, 16.948], [6.822, 1.698, 11.125], [0.986, 2.712, 8.691], [5.941, 8.342, 9.191], [6.418, 5.698, 6.591], [5.719, 9.681, 8.262], [3.19, 10.41, 11.281], [0.258, 8.306, 12.624], [4.353, 1.982, 8.269], [0.433, 1.247, 6.208], [5.031, 0.62, 6.16], [8.786, 10.09, 6.597], [10.211, 9.722, 12.003], [5.066, 8.591, 10.543], [3.517, 7.94, 12.547], [1.553, 7.498, 9.101], [9.752, 8.802, 6.334], [9.444, 0.815, 5.745], [1.853, 4.984, 5.768], [2.604, 4.018, 11.692], [0.083, 5.13, 10.39], [1.971, 7.807, 15.708], [0.771, 0.439, 12.014], [2.496, 2.448, 12.2], [3.574, 6.551, 13.435], [5.432, 2.325, 10.527], [0.121, 3.906, 9.338], [8.699, 10.322, 8.213], [7.517, 8.328, 9.539], [6.542, 5.067, 11.132], [6.666, 1.351, 12.677], [0.402, 6.588, 9.766], [1.63, 1.714, 9.838], [2.088, 3.343, 7.702], [1.126, 4.688, 11.538], [8.298, 9.781, 9.672], [4.548, 3.132, 9.44], [7.927, 2.843, 10.734], [7.306, 0.333, 10.372], [5.295, 6.881, 6.733], [3.475, 8.311, 16.195], [7.792, 0.581, 24.61], [7.463, 9.331, 22.796], [2.077, 7.506, 19.115], [4.766, 2.266, 20.494], [5.83, 9.168, 18.728], [10.232, 0.586, 24.559], [4.935, 9.338, 22.6], [0.567, 9.56, 18.712], [7.394, 4.393, 18.95], [1.101, 4.081, 23.085], [2.54, 4.08, 24.612], [4.982, 7.586, 24.558], [8.937, 5.831, 24.185], [3.039, 2.48, 18.409], [7.791, 4.081, 24.614], [2.214, 2.331, 22.798], [9.636, 2.499, 20.592], [4.575, 9.337, 20.483], [8.778, 3.906, 17.34], [4.623, 5.748, 20.448], [3.173, 5.763, 18.976], [2.541, 0.58, 24.611], [3.566, 7.568, 20.641], [6.04, 0.515, 20.929], [7.895, 2.483, 19.484], [7.464, 2.333, 22.798], [3.686, 5.831, 24.186], [3.687, 9.33, 24.185], [6.351, 4.083, 23.087], [10.007, 6.46, 15.1], [7.32, 7.656, 19.385], [7.374, 0.573, 19.119], [2.213, 9.331, 22.797], [3.497, 3.902, 20.631], [0.921, 0.34, 20.944], [6.062, 7.726, 20.962], [1.461, 7.144, 17.13], [6.144, 3.743, 17.365], [0.739, 4.178, 21.019], [0.846, 7.673, 20.801], [8.721, 4.376, 20.616], [1.904, 4.107, 19.35], [1.1, 0.581, 23.086], [8.937, 2.332, 24.187], [10.232, 4.087, 24.556], [10.186, 2.338, 22.601], [8.449, 9.268, 18.895], [7.792, 7.581, 24.611], [1.101, 7.582, 23.083], [8.937, 9.331, 24.186], [2.541, 7.58, 24.61], [10.185, 9.34, 22.6], [10.185, 5.84, 22.6], [9.938, 9.384, 20.458], [6.014, 4.044, 20.735], [3.161, 9.292, 18.835], [9.886, 5.974, 20.564], [2.214, 5.83, 22.797], [1.894, 0.587, 19.174], [6.351, 7.581, 23.086], [8.848, 0.583, 20.644], [6.35, 0.581, 23.085], [6.028, 9.408, 15.721], [7.464, 5.83, 22.799], [10.232, 7.586, 24.556], [8.589, 6.163, 18.697], [3.686, 2.33, 24.187], [4.936, 2.337, 22.603], [4.981, 4.085, 24.558], [4.982, 0.583, 24.558], [4.935, 5.84, 22.602], [0.665, 5.778, 19.05], [0.632, 2.32, 19.304], [7.935, 2.862, 15.954], [8.738, 9.107, 15.486], [8.748, 7.645, 20.839], [6.195, 1.817, 15.584], [4.772, 9.359, 16.961], [6.04, 6.016, 19.015], [3.344, 5.107, 12.642], [3.49, 0.672, 20.512], [5.527, 1.629, 18.688], [8.113, 0.982, 17.352], [10.005, 10.364, 16.647], [6.797, 5.607, 13.184], [9.55, 7.995, 14.139], [4.099, 0.532, 16.833], [9.014, 1.65, 15.1], [7.389, 0.132, 14.254], [1.359, 1.184, 16.982], [7.619, 4.14, 14.723], [4.975, 2.329, 16.888], [0.898, 8.955, 15.367], [10.261, 5.57, 16.984], [1.299, 3.946, 17.205]]}, "structure_after_r2SCAN": {"cell_angstrom": [10.5, 10.5, 30.0], "elements": "O Si O Si O O O Si Si Si Si O O O O O O O Si O O O O O O O O Si Si O O O Si Si Si Si O O O O O Si O Si Si O O Si O O O Si Si Si O O Si O O O O O O O O O O Si Si O O Si O O O Hf Hf O O O O Hf Hf O O Hf O O O Hf Hf O Hf O O O O O O Hf Hf Hf O Hf Hf O O O O O O O O O Hf Hf Hf O O O O Hf Hf O O O Hf O O Hf O Hf Hf O Hf O O O O Hf O O O O O O Nb O O O Nb O O O O O Tb Tb Nb O O Tb O O Nb O Tb O", "tags": "000111001000100001110011001000101100001100001110000111111100111110111110122111221122221221111121112222111211111111122221222222111121212122122222111111111111111111111111", "positions_angstrom": [[5.39, 8.342, 6.02], [2.246, 3.444, 6.104], [2.34, 6.485, 8.088], [3.595, 8.814, 11.158], [9.072, 5.188, 10.908], [8.067, 7.499, 13.332], [1.194, 2.421, 5.386], [0.856, 8.887, 6.602], [7.765, 4.412, 10.266], [4.861, 2.137, 6.718], [2.404, 6.354, 6.459], [0.125, 1.775, 7.711], [9.676, 9.584, 10.464], [1.341, 10.381, 6.165], [5.27, 7.155, 8.335], [6.27, 3.005, 6.73], [5.158, 4.375, 8.578], [3.351, 3.889, 10.228], [2.129, 1.151, 11.284], [3.594, 3.126, 15.84], [3.773, 2.955, 5.811], [7.704, 4.504, 8.614], [9.131, 10.08, 13.026], [2.476, 6.792, 14.56], [3.962, 6.274, 6.09], [1.108, 8.76, 8.2], [2.505, 8.107, 10.221], [6.443, 4.4, 7.583], [5.823, 9.786, 6.633], [7.312, 9.922, 6.044], [5.122, 6.399, 13.992], [1.628, 7.661, 5.864], [2.344, 2.824, 16.841], [6.844, 1.733, 11.077], [0.986, 2.712, 8.691], [5.941, 8.342, 9.191], [6.418, 5.698, 6.591], [5.719, 9.681, 8.262], [3.242, 10.426, 11.272], [0.303, 8.356, 12.545], [4.353, 1.982, 8.269], [0.433, 1.247, 6.208], [5.031, 0.62, 6.16], [8.786, 10.09, 6.597], [10.28, 9.782, 11.936], [5.083, 8.588, 10.55], [3.558, 7.966, 12.545], [1.553, 7.498, 9.101], [9.752, 8.802, 6.334], [9.444, 0.815, 5.745], [1.853, 4.984, 5.768], [2.635, 4.042, 11.676], [0.098, 5.124, 10.393], [2.096, 7.986, 15.589], [0.841, 0.483, 11.989], [2.563, 2.469, 12.185], [3.645, 6.566, 13.404], [5.442, 2.339, 10.51], [0.121, 3.906, 9.338], [8.699, 10.322, 8.213], [7.517, 8.334, 9.558], [6.558, 5.069, 11.091], [6.714, 1.453, 12.644], [0.41, 6.589, 9.785], [1.675, 1.736, 9.828], [2.088, 3.343, 7.702], [1.144, 4.683, 11.542], [8.294, 9.788, 9.661], [4.551, 3.135, 9.422], [7.967, 2.844, 10.678], [7.309, 0.336, 10.382], [5.295, 6.881, 6.733], [3.565, 8.599, 16.013], [7.924, 0.823, 24.502], [7.596, 9.573, 22.688], [2.228, 7.738, 19.018], [4.938, 2.512, 20.374], [5.981, 9.401, 18.648], [10.365, 0.828, 24.451], [5.067, 9.58, 22.492], [0.728, 9.799, 18.611], [7.582, 4.613, 18.815], [1.233, 4.323, 22.977], [2.673, 4.322, 24.504], [5.114, 7.828, 24.45], [9.07, 6.073, 24.077], [3.233, 2.727, 18.306], [7.924, 4.323, 24.506], [2.346, 2.573, 22.689], [9.799, 2.73, 20.48], [4.724, 9.584, 20.37], [8.96, 4.096, 17.261], [4.795, 5.994, 20.335], [3.351, 6.009, 18.872], [2.674, 0.822, 24.503], [3.716, 7.811, 20.539], [6.19, 0.755, 20.831], [8.058, 2.714, 19.397], [7.596, 2.575, 22.69], [3.818, 6.073, 24.078], [3.819, 9.572, 24.077], [6.483, 4.325, 22.978], [10.112, 6.579, 14.991], [7.483, 7.883, 19.29], [7.542, 0.804, 19.019], [2.346, 9.573, 22.689], [3.667, 4.143, 20.52], [1.071, 0.587, 20.84], [6.209, 7.948, 20.862], [1.605, 7.395, 17.051], [6.327, 3.971, 17.256], [0.901, 4.415, 20.917], [0.994, 7.914, 20.707], [8.888, 4.609, 20.508], [2.081, 4.346, 19.249], [1.232, 0.823, 22.978], [9.07, 2.574, 24.079], [10.365, 4.329, 24.447], [10.319, 2.58, 22.493], [8.603, 9.494, 18.822], [7.924, 7.823, 24.503], [1.234, 7.824, 22.975], [9.069, 9.573, 24.078], [2.674, 7.822, 24.501], [10.318, 9.582, 22.492], [10.317, 6.082, 22.492], [10.09, 9.621, 20.346], [6.177, 4.28, 20.652], [3.324, 9.516, 18.718], [10.041, 6.207, 20.45], [2.346, 6.072, 22.689], [2.045, 0.821, 19.056], [6.483, 7.823, 22.977], [9.006, 0.818, 20.548], [6.483, 0.823, 22.977], [6.172, 9.528, 15.683], [7.596, 6.072, 22.691], [10.365, 7.828, 24.448], [8.771, 6.396, 18.595], [3.819, 2.572, 24.079], [5.068, 2.579, 22.495], [5.114, 4.327, 24.45], [5.114, 0.825, 24.449], [5.067, 6.082, 22.494], [0.853, 6.007, 18.964], [0.802, 2.563, 19.2], [8.168, 2.984, 15.867], [8.86, 9.237, 15.457], [8.895, 7.871, 20.752], [6.411, 1.986, 15.51], [4.885, 9.538, 16.877], [6.216, 6.238, 18.915], [3.36, 5.132, 12.637], [3.649, 0.92, 20.38], [5.717, 1.881, 18.585], [8.309, 1.208, 17.278], [10.197, 10.572, 16.456], [6.911, 5.684, 13.099], [9.613, 8.117, 14.071], [4.328, 0.755, 16.756], [9.244, 1.761, 15.018], [7.467, 0.237, 14.183], [1.574, 1.411, 16.896], [7.841, 4.235, 14.621], [5.176, 2.555, 16.766], [1.009, 9.102, 15.2], [10.432, 5.766, 16.884], [1.506, 4.172, 17.11]]}, "notes_on_the_results": {"known_limit": "Where our DFT code holds a lanthanide's 4f shell in the core, it uses pslibrary's PAW files with an added f projector. That projector was set by agreement with VASP, so a repeat in VASP isn't wholly independent. "}, "run_times": ["melt and quench of 2 cells with the learned potential PET-MAD, 64 runs (168 atoms): 2,110 to 5,756 s each on 4 vCPUs (AMD EPYC, Intel Xeon).", "r²SCAN relaxation in our DFT code, 128 runs (168 atoms): 141 to 1,227 s each on 16 vCPUs (AMD EPYC, Intel Xeon).", "HSE06 single point in our DFT code, 4 runs (168 atoms): 643 to 1,823 s each on 16 vCPUs (AMD EPYC, Intel Xeon)."]}